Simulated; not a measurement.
{"formula": "PbNpBr6", "space_group": "C2/m", "property": "refractive index and optical absorption", "method": {"name": "r²SCAN+rVV10 by independent particles, moved to HSE06's gap, without excitons, local fields, phonons or spin–orbit coupling", "program": "dft", "known_error": "We have no test on magnets, and in our tests on 54 other crystals with direct gaps over 1.2 eV, it missed the refractive index measured below the gap by 3% on average."}, "notes": ["Spin–orbit coupling, which is left out, splits a partly filled f shell, and may change the gap and this spectrum markedly.", "The onsets share the error of HSE06's gap. We have no test on such magnets, and in our tests on four magnetic dioxides of actinides HSE06 missed the measured gap by 0.3 eV on average.", "Coordinates of k are in the reciprocal axes of the conventional cell.", "The remaining notes are on the crystal's structure and ground state.", "A partly filled 5f shell has several states in r²SCAN, and a calculation can end in one that is up to 0.1 eV per atom above the lowest, with another gap and another ranking of the magnetic orders.", "The ground state's moments on neptunium are the spins alone, without the orbital moments that spin–orbit coupling brings. The real moments on neptunium, and their order, may be quite different, or they may vanish.", "r²SCAN puts the filled 5f levels of neptunium too high and the empty ones too low, so the real gap may be much wider than r²SCAN's, as it was by 1.5 to 2 eV in our tests of three dioxides.", "With spin–orbit coupling a gap in r²SCAN+rVV10 is usually too narrow, so it needn't be nearer the real one than the gap without.", "r²SCAN+rVV10 can choose the wrong magnetic order, or give one to a crystal that really has none."], "caution": "The crystal's structure or ground state is in some doubt; see the notes after the results.", "values": {"refractive_index_at_long_wavelengths": 2.04, "electronic_permittivity": 4.16, "refractive_index_at_589_nm": 2.13, "refractive_index_at_589_nm_by_polarisation": {"along b": 2.05, "at 41° from c": 2.16, "at 24° from a": 2.19}, "birefringence_at_long_wavelengths": 0.105, "birefringence_at_589_nm": 0.147, "abbe_number": null, "onset_of_direct_absorption_at_1_per_μm_eV": 2.58, "onset_above_band_gap_eV": 0.26, "onset_of_direct_absorption_at_10_per_μm_eV": 3.37, "direct_absorption_at_589_nm_per_μm": 0, "efficiency_of_an_ideal_solar_cell_0.5_μm_thick_by_direct_absorption_percent": 8.8}, "structure": {"cell": {"a": 7.202, "b": 11.57, "c": 7.105, "beta": 106.58}, "sites": [["Pb", "2a", 0, 0, 0], ["Np", "2d", 0, 0.5, 0.5], ["Br", "4i", 0.243, 0, 0.7209], ["Br", "8j", 0.2197, 0.3322, 0.7424]], "relaxed_in": "r²SCAN+rVV10", "starting_structure": "a calculated one from the Alexandria database"}, "ground_state": {"method": "r²SCAN+rVV10", "program": "dft", "energy_above_hull_meV_per_atom": 6, "magnetic_order": "ferromagnetic", "kind_of_order_is_decided_in_this_method": false}, "notes_on_the_results": {"notes": ["Every transition is moved up by 1.11 eV, which makes the least direct gap 2.49 eV, as in HSE06. The band gap in HSE06 is 2.32 eV, and without phonons nothing is absorbed between the two.", "The transition across r²SCAN+rVV10's least direct gap, at a point near k = (0.28, 0.26, 0.3), is weak: its Kane energy 2|p|²/m is 0.04 eV, as a mean over polarisations. The first transition at that point whose mean Kane energy is 1 eV or more lies 2.78 eV higher.", "Some polarisation reaches 1 per μm at 2.49 eV, and at 2.83 eV all of them do, a spread of 0.34 eV. The first polarisation lies at 34° from c and the last along b, 90° apart.", "Up to 9 eV, the mean ε₂, smoothed by 0.1 eV, has peaks of 0.29 at 2.8 eV, 1.4 at 3.5 eV, 1.7 at 4.4 eV and 6.9 at 6.7 eV.", "The mean index rises by 0.1138 from 656 to 486 nm, for an Abbe number of 10.0, which doesn't count, since the crystal absorbs at or near those wavelengths.", "Sunlight (AM1.5G) offers 8.6 mA/cm² above the band gap of 2.32 eV, of which a film 500 nm thick on a mirror, with no reflection at its front, absorbs 4.8 by direct transitions. With only the radiative loss of a perfect absorber with that gap, a film's efficiency would be 8.8%.", "In a magnet one shift for all transitions is crude, and those within an ion's own shell, which colour many such crystals, are missing. Local fields would lower the index and the absorption most for light polarised perpendicular to its layers. In our tests on four layered semiconductors, that index less the one within the layers was 0.2 to 0.6 too high, so a large birefringence may be half the real one, and a small one many times too small or of the wrong sign. With Pb and Np, spin–orbit coupling could lower the edge by anything from almost nothing to about 1.2 eV, and no value from this spectrum is corrected for that. If p, d or f levels of Pb and Np form a band edge, spin–orbit coupling mixes them, which can brighten a weak or forbidden transition, though not one that parity forbids, and can shrink the spread between polarisations. r²SCAN+rVV10 misplaces the f levels of Np, so the transitions from or to them are unreliable.", "The remaining notes are on the crystal's structure and ground state.", "The magnetic order is undecided, since the orders that were compared may have ended in different structures or states."]}, "run_times": {"this_property": ["HSE06 single point with band energies, 2 runs (8 atoms, 3×3×3 k-mesh, bands at 9 k-points, spin-polarised): 2.5 to 4.8 min each on 16 vCPUs (Intel Xeon).", "PBEsol+U single point, 2 runs (8 atoms, 8 k-points, spin-polarised): 11 s to 1.8 min each on 4 vCPUs (Intel Xeon).", "PBEsol+U search for the lowest filling of the orbitals (8 atoms, 8 k-points, spin-polarised, light settings): 3.0 min on 4 vCPUs (Intel Xeon).", "r²SCAN+rVV10 single point with independent-particle optics, 2 runs (8 atoms, 160 k-points, spin-polarised): 2.5 min (1 k-point for the optics, 26 empty bands) and 6.2 min (61 empty bands, k·p interpolation between the k-points) on 16 vCPUs (Intel Xeon).", "Together these used 4.6 vCPU-hours."]}}